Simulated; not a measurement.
{"formula": "AuO(OH)", "space_group": "P-1", "property": "band gap", "method": {"name": "HSE06, without phonons or spin–orbit coupling, but for the values that name the coupling", "program": "dft", "known_error": "In our one test on a compound with trivalent Cu, Ag or Au, the mixed-valent AgO, HSE06's gap was a few tenths of an eV narrower than the measured one, though it often overstates other metals' gaps between d levels."}, "notes": ["HSE06's band edges were sought on its k-mesh, at points where the ground state's bands lie at or near their edges, and where its own levels pointed to a narrower gap. So a place that symmetry doesn't fix is usually taken from those bands, and is only rough.", "The change that spin–orbit coupling makes to the gap is from HSE06 made self-consistent with it.", "Coordinates of k are in the reciprocal axes of the conventional cell."], "caution": "The crystal's structure or ground state is in some doubt; see the notes after the results.", "values": {"band_gap_eV": 2.36, "gap_type": "indirect", "valence_top_at": "Γ", "conduction_bottom_at": "near k = (0.11, 0.33, 0.22)", "least_direct_gap_eV": 2.76, "least_direct_gap_at": "near k = (−0.07, 0.37, 0.23)", "band_gap_with_spin_orbit_eV": 2.41, "least_direct_gap_with_spin_orbit_eV": 2.8}, "structure": {"cell": {"a": 4.085, "b": 4.625, "c": 5.393, "alpha": 91.59, "beta": 90.8, "gamma": 113.4}, "sites": [["Au", "1a", 0, 0, 0], ["Au", "1f", 0.5, 0, 0.5], ["O", "2i", 0.0558, 0.7765, 0.297], ["O", "2i", 0.2487, 0.7829, 0.8002], ["H", "2i", 0.0826, 0.5389, 0.7523]], "relaxed_in": "r²SCAN", "starting_structure": "a calculated one from the Materials Project"}, "ground_state": {"method": "r²SCAN", "program": "dft", "energy_above_hull_meV_per_atom": 18, "band_gap_eV": 1.07, "band_gap_with_spin_orbit_eV": 1.1, "magnetic_order": "none"}, "notes_on_the_results": {"notes": ["In hindsight, the test on AgO probably shows no error of HSE06's.", "The remaining notes are on the crystal's structure and ground state.", "Learned potentials relaxed some other structures of this formula and put them higher, and DFT didn't calculate them, so one may still be lower."]}, "run_times": {"this_property": ["HSE06 single point with band energies, 2 runs (8 atoms): 7 s (180 k-points, bands at 5 k-points) and 9 s (48 k-points, bands at 2 k-points) on 16 vCPUs.", "HSE06+SOC single point with band energies (8 atoms, 48 k-points, bands at 2 k-points): 50 s on 16 vCPUs (Intel Xeon).", "Together these used 18 vCPU-minutes."]}}